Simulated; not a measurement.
{"formula": "Ba2Sr2Pd3", "space_group": "C2/m", "property": "magnetic moments under pressure", "method": {"name": "r²SCAN, from cells of slightly less and more volume with the shape and atoms relaxed, at 0 K", "program": "dft", "known_error": "In our tests of r²SCAN on three strongly magnetic metals, the net moment's fall with pressure was within 12% of the measured one in two of them, but three times too small in YFe₂, and in 29 crystals whose d ln m/d ln V was 1 or more, another meta-GGA found no magnetic order in half, and typically differed by a factor of two in the rest."}, "caution": "Some of these results are doubtful; see the notes after them.", "structure": {"cell": {"a": 15.762, "b": 4.739, "c": 6.302, "beta": 95.85}, "sites": [["Ba", "4i", 0.3603, 0, 0.8842], ["Sr", "4i", 0.1124, 0, 0.6128], ["Pd", "2a", 0, 0, 0], ["Pd", "4i", 0.2666, 0, 0.3638]], "relaxed_in": "r²SCAN", "starting_structure": "a calculated one from the Alexandria database"}, "values": {"log_moment_slope_with_log_volume": null, "hydrostatic_bulk_modulus_GPa": null}, "ground_state": {"method": "r²SCAN", "program": "dft", "energy_above_hull_meV_per_atom": 78, "magnetic_order": "ferromagnetic", "kind_of_order_is_decided_in_this_method": false}, "notes_on_the_results": {"notes": ["Under pressure the cell has a strain that costs next to nothing, so no slope is given.", "Its elastic constants didn't settle whether the structure is mechanically stable, and these results are for it with its symmetry kept.", "The remaining notes are on the crystal's structure and ground state.", "The magnetic order is undecided, since no order with opposed spins was tried. DFT often gives a metal weak moments that the real one lacks, so this one's may not be real."]}, "run_times": {"this_property": ["r²SCAN relaxation in a fixed cell, 5 runs (7 atoms, 392 k-points, spin-polarised): from 28 s (3 steps) to 2.0 min (4 steps) on 16 vCPUs, summing to 4.7 min."]}}